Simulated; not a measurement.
{"material": "amorphous SiO₂/largely crystalline HfO₂ with an oxide layer of 50% Ga and 50% Sc", "family": "dipole layers between amorphous silica and largely crystalline hafnia", "design": {"dopant": "Ga", "codopant": "Sc", "share": 50}, "added_cations_1e14_per_cm2": {"Ga": 3.63, "Sc": 3.63}, "method": "Learned potentials made this structure. NEP89 quenched the two films, and PET-MAD relaxed them, and then, with every mass set to 25 u, melted the middle of the stack at 5000 K, held it at 3200 K for 4.5 ps, cooled it to 1400 K in 9 ps and then to 100 K, and relaxed it. r²SCAN at 500 eV (PAW, Γ point, dipole correction) then relaxed it for up to 12 steps, towards 0.12 eV/Å. Atoms tagged 0 stayed where the potentials put them, and those tagged 2 moved as one body. The undoped stacks' and crystalline oxides' values were calculated beforehand in the DFT code, with the same PAW files. A threshold shift is the vacuum step of a blank, which is the same stack with a layer of HfO₂, less this stack's.", "check_against_measurements": "This method missed its check: for six elements, differences between mean shifts were 0.32 V off, where 0.25 was allowed and predicting no change gives 0.44. That supports a large change's direction, and not its size. The other quantities are unchecked. No measured shift was compared for Ga. Measured with Sc alone, in other stacks: −0.05 V for a whole film of its oxide, with fixed charge taken out (Adachi et al., ECS Transactions 11(4), 157, 2007).", "limits": "There is no silicon channel, gate metal or fixed charge, and the layer was put at the interface by hand. The potentials have no explicit long-range electrostatics. PET-MAD's energies favour large dipoles more than r²SCAN's do, so it probably exaggerates differences between layers. The slab's free faces can set its gap. The melt's height is fixed by an assumed volume for each oxide, which the added thickness mostly repeats.", "note": "This is one small glass. Its step scatters from glass to glass by 0.6 to 1.2 V, depending on the layer, so only the mean of many is a prediction. A state's shares are as the DFT code divides it among the atoms, and another division would give other shares.", "zero_of_the_shifts": "The blank only adds HfO₂ to HfO₂, which should shift nothing, yet its vacuum step lies 0.26 ± 0.05 V from that of the stack with no layer, for an unknown cause. So the zero of these shifts is unsure by about that much, and those from the blank were mostly more negative than the measured ones. This layer's mean shift is negative from the blank and positive from the stack with no layer, so the calculation doesn't show which way it moves a threshold.", "threshold_shift_of_all_cells_V": {"mean": -0.052, "standard_error": 0.061, "cells": 126, "mean_from_the_stack_with_no_layer": 0.207}, "r2SCAN": {"vacuum_step_hafnia_less_silica_eV": -1.395, "slab_gap_eV": 4.301, "highest_filled_state_shares": {"O": 0.94, "Si": 0.01, "Hf": 0.03, "Sc": 0.02, "Ga": 0.0}, "lowest_empty_state_shares": {"O": 0.47, "Si": 0.0, "Hf": 0.32, "Sc": 0.04, "Ga": 0.17}, "threshold_shift_V": 0.397, "largest_force_left_eV_per_angstrom": 0.487, "dopants": {"Ga": {"effective_coordination_number": 4.08, "oxygen_bond_angstrom": 1.88, "share_of_its_oxygens_on_Si": 0.06, "share_of_its_oxygens_on_Hf": 0.81}, "Sc": {"effective_coordination_number": 4.83, "oxygen_bond_angstrom": 2.059, "share_of_its_oxygens_on_Si": 0.24, "share_of_its_oxygens_on_Hf": 0.76}}, "Si_O_Si_bridges": 47, "oxygens_on_one_Si": 3, "O_O_bonds": 0}, "structure_from_the_learned_potentials": {"cell_angstrom": [10.5, 10.5, 29.0], "elements": "O O Si Si Si Si O Si O O O Si O O O O O O O O Si Si Si Si O O O O O O O Si O O O O O O Si O Si O O O Si Si Si Si O O Si Si Si O O O Si O O O O O O Si Si Si O O O O O O Hf O O O Hf O Hf O O Hf Hf O Hf O O O O Hf O Hf Hf O O O O O O O O O O O O O O O O Hf O O Hf Hf O Hf O O O O Hf Hf Hf O Hf Hf Hf Hf O O O O O O Hf O O O O Hf Hf O O Hf O Sc O O O O O O O O Ga Sc Sc Ga O Ga Ga Sc O O", "tags": "01000011111001110101001001000010001001101101101111101111101100010011000011211122222122212221112211222121211111121222211212121221121122211211212111111111111111111111", "positions_angstrom": [[1.488, 1.186, 7.122], [3.721, 1.472, 10.12], [5.208, 3.607, 6.466], [2.001, 6.512, 8.687], [0.108, 1.765, 7.817], [2.524, 10.424, 6.896], [0.318, 3.49, 11.241], [8.098, 0.742, 12.254], [3.305, 3.097, 12.21], [0.758, 0.609, 18.089], [6.944, 1.821, 11.903], [10.142, 4.735, 8.116], [2.964, 9.984, 8.415], [9.635, 8.405, 10.352], [4.742, 9.569, 10.36], [8.083, 0.301, 13.856], [0.076, 7.246, 5.323], [7.194, 7.696, 10.747], [6.92, 10.474, 6.335], [5.948, 8.891, 12.692], [5.449, 0.636, 6.669], [6.545, 5.991, 6.608], [4.05, 4.677, 11.902], [3.738, 6.014, 6.331], [5.057, 3.62, 8.083], [6.708, 3.703, 9.918], [7.717, 6.801, 5.852], [5.443, 2.107, 5.989], [2.614, 6.814, 5.498], [1.752, 9.341, 5.964], [2.221, 7.382, 10.0], [5.653, 4.68, 9.146], [9.348, 0.839, 7.307], [1.266, 7.563, 7.691], [7.821, 10.139, 11.109], [9.539, 5.99, 7.296], [3.376, 6.123, 7.916], [3.486, 8.189, 12.208], [9.573, 4.499, 11.0], [9.103, 8.836, 6.438], [4.563, 9.376, 11.973], [0.196, 1.603, 9.432], [10.342, 3.314, 7.336], [9.588, 1.276, 11.904], [6.905, 3.373, 11.473], [9.23, 7.217, 6.252], [3.208, 1.543, 11.659], [7.026, 7.648, 12.416], [4.56, 5.075, 10.311], [9.216, 4.466, 9.414], [0.297, 1.885, 11.038], [4.172, 0.146, 9.294], [2.348, 7.205, 11.604], [8.328, 4.007, 11.891], [9.878, 5.992, 11.454], [0.946, 7.794, 12.246], [9.938, 7.562, 11.716], [7.96, 9.428, 8.532], [1.624, 1.211, 11.67], [8.726, 8.029, 12.81], [6.523, 4.466, 6.04], [3.907, 4.44, 5.903], [3.986, 0.092, 6.149], [8.101, 8.933, 10.084], [1.427, 7.761, 6.074], [8.323, 10.082, 7.105], [5.655, 4.023, 12.259], [2.646, 5.632, 11.751], [5.176, 6.732, 6.141], [1.083, 5.178, 8.727], [6.45, 5.825, 8.258], [5.37, 0.556, 8.288], [7.45, 1.72, 19.45], [9.183, 2.912, 19.446], [7.529, 4.348, 21.855], [4.062, 5.728, 18.294], [7.5, 1.46, 15.587], [5.841, 5.682, 20.008], [7.53, 8.129, 23.234], [0.534, 6.883, 21.653], [4.03, 4.354, 21.865], [5.78, 5.465, 22.138], [4.028, 8.132, 23.24], [9.338, 5.721, 20.091], [5.78, 0.221, 22.147], [0.53, 4.353, 21.864], [9.279, 1.584, 23.627], [0.856, 4.517, 14.15], [2.279, 1.588, 23.634], [4.029, 2.884, 23.258], [5.78, 1.586, 23.624], [0.401, 6.883, 19.485], [7.602, 6.823, 19.596], [4.042, 3.173, 17.812], [2.28, 9.281, 23.671], [2.28, 4.033, 23.677], [4.023, 5.101, 13.566], [3.68, 0.589, 17.922], [9.276, 4.029, 23.676], [0.532, 9.607, 21.854], [4.022, 1.635, 21.671], [7.25, 2.894, 17.65], [2.278, 6.838, 23.618], [0.917, 8.683, 18.691], [7.528, 1.631, 21.669], [5.775, 2.985, 19.697], [0.152, 7.596, 15.074], [6.164, 8.054, 18.945], [7.862, 8.025, 16.048], [0.489, 5.781, 15.597], [6.029, 5.317, 16.218], [4.018, 6.883, 21.654], [9.546, 9.814, 18.205], [0.532, 8.131, 23.239], [5.782, 9.276, 23.666], [2.28, 0.226, 22.152], [7.53, 9.603, 21.848], [2.292, 0.534, 20.106], [5.689, 0.718, 16.315], [4.028, 9.608, 21.854], [0.55, 1.976, 19.592], [0.529, 2.884, 23.259], [2.335, 4.599, 18.213], [9.281, 6.834, 23.606], [5.707, 4.467, 18.172], [9.28, 5.464, 22.138], [2.279, 5.471, 22.143], [3.996, 1.908, 19.558], [5.676, 0.453, 19.893], [5.783, 4.03, 23.677], [2.295, 3.082, 19.716], [9.081, 5.198, 15.964], [5.778, 6.836, 23.605], [0.531, 1.636, 21.672], [7.53, 2.882, 23.255], [2.06, 5.787, 19.934], [9.397, 0.434, 19.97], [9.278, 9.274, 23.664], [7.106, 2.962, 14.589], [9.113, 3.859, 17.574], [9.281, 0.22, 22.147], [7.636, 0.17, 18.088], [7.528, 6.877, 21.65], [2.711, 3.813, 14.475], [0.531, 5.765, 17.797], [5.876, 4.543, 14.32], [3.796, 8.673, 18.813], [4.531, 3.159, 15.152], [2.367, 4.924, 16.163], [0.635, 3.166, 17.758], [7.667, 5.461, 18.102], [9.751, 10.258, 16.19], [9.058, 8.04, 18.971], [6.703, 6.378, 13.298], [4.118, 1.788, 16.318], [5.56, 9.862, 18.156], [0.547, 1.519, 16.32], [2.368, 9.816, 18.707], [3.992, 0.351, 12.488], [7.572, 6.286, 16.264], [4.472, 7.104, 19.52], [9.162, 8.824, 14.851], [9.269, 2.385, 16.192], [2.32, 1.917, 15.489]]}, "structure_after_r2SCAN": {"cell_angstrom": [10.5, 10.5, 29.0], "elements": "O O Si Si Si Si O Si O O O Si O O O O O O O O Si Si Si Si O O O O O O O Si O O O O O O Si O Si O O O Si Si Si Si O O Si Si Si O O O Si O O O O O O Si Si Si O O O O O O Hf O O O Hf O Hf O O Hf Hf O Hf O O O O Hf O Hf Hf O O O O O O O O O O O O O O O O Hf O O Hf Hf O Hf O O O O Hf Hf Hf O Hf Hf Hf Hf O O O O O O Hf O O O O Hf Hf O O Hf O Sc O O O O O O O O Ga Sc Sc Ga O Ga Ga Sc O O", "tags": "01000011111001110101001001000010001001101101101111101111101100010011000011211122222122212221112211222121211111121222211212121221121122211211212111111111111111111111", "positions_angstrom": [[1.488, 1.186, 7.122], [3.732, 1.488, 10.101], [5.208, 3.607, 6.466], [2.001, 6.512, 8.687], [0.108, 1.765, 7.817], [2.524, 10.424, 6.896], [0.386, 3.615, 11.23], [8.143, 0.889, 12.148], [3.471, 3.201, 12.146], [0.788, 1.488, 17.822], [6.965, 1.919, 11.779], [10.142, 4.735, 8.116], [2.964, 9.984, 8.415], [9.718, 8.499, 10.29], [4.766, 9.588, 10.362], [8.131, 0.496, 13.731], [0.076, 7.246, 5.323], [7.284, 7.775, 10.786], [6.92, 10.474, 6.335], [6.006, 9.013, 12.692], [5.449, 0.636, 6.669], [6.545, 5.991, 6.608], [4.14, 4.776, 11.848], [3.738, 6.014, 6.331], [5.057, 3.62, 8.083], [6.749, 3.756, 9.892], [7.717, 6.801, 5.852], [5.443, 2.107, 5.989], [2.614, 6.814, 5.498], [1.752, 9.341, 5.964], [2.287, 7.386, 9.986], [5.653, 4.68, 9.146], [9.348, 0.839, 7.307], [1.266, 7.563, 7.691], [7.885, 10.229, 11.056], [9.539, 5.99, 7.296], [3.376, 6.123, 7.916], [3.573, 8.208, 12.204], [9.63, 4.611, 10.998], [9.103, 8.836, 6.438], [4.597, 9.443, 11.972], [0.246, 1.668, 9.43], [10.342, 3.314, 7.336], [9.64, 1.406, 11.843], [6.979, 3.488, 11.449], [9.23, 7.217, 6.252], [3.278, 1.642, 11.65], [7.2, 7.91, 12.434], [4.567, 5.152, 10.27], [9.228, 4.526, 9.43], [0.372, 2.011, 11.012], [4.172, 0.146, 9.294], [2.418, 7.244, 11.586], [8.392, 4.113, 11.894], [9.903, 6.12, 11.445], [1.038, 7.895, 12.192], [10.034, 7.692, 11.666], [7.96, 9.428, 8.532], [1.683, 1.363, 11.699], [8.868, 8.275, 12.748], [6.523, 4.466, 6.04], [3.907, 4.44, 5.903], [3.986, 0.092, 6.149], [8.173, 8.999, 10.065], [1.427, 7.761, 6.074], [8.323, 10.082, 7.105], [5.781, 4.229, 12.209], [2.624, 5.651, 11.775], [5.176, 6.732, 6.141], [1.083, 5.178, 8.727], [6.45, 5.825, 8.258], [5.37, 0.556, 8.288], [7.469, 2.548, 19.24], [9.21, 3.745, 19.198], [7.605, 5.264, 21.614], [4.164, 6.633, 17.982], [7.63, 1.684, 15.509], [5.866, 6.558, 19.794], [7.606, 9.044, 22.993], [0.61, 7.798, 21.411], [4.105, 5.269, 21.623], [5.856, 6.38, 21.897], [4.103, 9.047, 22.999], [9.456, 6.596, 19.86], [5.856, 1.136, 21.906], [0.605, 5.268, 21.623], [9.355, 2.498, 23.386], [0.824, 4.762, 14.265], [2.354, 2.503, 23.393], [4.105, 3.799, 23.017], [5.855, 2.5, 23.383], [0.496, 7.738, 19.242], [7.69, 7.592, 19.308], [4.074, 4.073, 17.722], [2.355, 10.196, 23.43], [2.355, 4.948, 23.436], [4.212, 5.404, 13.418], [3.756, 1.41, 17.712], [9.352, 4.944, 23.435], [0.608, 10.522, 21.613], [4.098, 2.55, 21.43], [7.166, 3.607, 17.478], [2.354, 7.753, 23.376], [0.976, 9.58, 18.515], [7.604, 2.546, 21.428], [5.838, 3.842, 19.567], [0.399, 8.156, 14.888], [6.241, 8.856, 18.703], [7.918, 8.636, 15.588], [0.584, 6.361, 15.493], [6.2, 5.846, 15.963], [4.093, 7.798, 21.413], [9.624, 10.652, 18.027], [0.607, 9.046, 22.998], [5.857, 10.192, 23.425], [2.355, 1.142, 21.911], [7.605, 10.518, 21.607], [2.345, 1.421, 19.854], [5.711, 1.054, 16.042], [4.104, 10.523, 21.613], [0.587, 2.866, 19.321], [0.605, 3.799, 23.018], [2.484, 5.461, 18.011], [9.356, 7.748, 23.365], [5.781, 5.278, 17.972], [9.355, 6.379, 21.897], [2.355, 6.386, 21.902], [4.057, 2.802, 19.336], [5.743, 1.306, 19.662], [5.858, 4.945, 23.436], [2.293, 3.962, 19.491], [9.11, 5.913, 15.731], [5.853, 7.751, 23.364], [0.607, 2.55, 21.43], [7.605, 3.797, 23.014], [2.199, 6.701, 19.712], [9.441, 1.288, 19.741], [9.354, 10.189, 23.423], [7.128, 3.096, 14.402], [8.979, 4.579, 17.306], [9.357, 1.136, 21.906], [7.695, 0.981, 17.802], [7.604, 7.792, 21.409], [2.763, 4.346, 14.417], [0.741, 6.675, 17.555], [5.983, 4.693, 14.278], [3.85, 9.516, 18.634], [4.576, 3.62, 15.156], [2.539, 5.645, 15.927], [0.618, 4.05, 17.421], [7.706, 6.096, 18.022], [9.706, 10.975, 15.978], [9.131, 8.845, 18.67], [7.008, 6.682, 13.471], [4.15, 2.109, 16.033], [5.617, 10.602, 17.981], [0.531, 2.41, 16.06], [2.442, 10.666, 18.506], [4.027, 0.417, 12.479], [7.544, 6.929, 15.348], [4.526, 7.933, 19.293], [9.411, 9.412, 14.67], [9.159, 3.004, 16.063], [2.393, 2.421, 15.266]]}, "run_times": ["melt and quench of 2 cells with the learned potential PET-MAD, 64 runs (164 atoms): 2,582 to 6,351 s each on 4 vCPUs (AMD EPYC, Intel Xeon).", "r²SCAN relaxation, 127 runs (164 atoms): 113 to 1,102 s each on 16 vCPUs (AMD EPYC, Intel Xeon).", "HSE06 single point, 4 runs (164 atoms): 692 to 893 s each on 16 vCPUs (AMD EPYC, Intel Xeon)."]}